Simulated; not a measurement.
{"formula": "PtAu4Zn5", "space_group": "P4/mmm", "property": "Mössbauer parameters", "of": {"nucleus": "197Au"}, "method": {"name": "r²SCAN", "program": "dft", "known_error": "Those of linear gold(I) were 11 to 38% too small, and those of square-planar gold(III) up to 1.9 mm/s off, most of all where the measured one is near zero."}, "notes": ["Spin–orbit coupling is left out, which can move the gradients at and beside Pt and Au. In our tests it moved some heavy elements' by next to nothing, and Bi's in Bi₂Se₃ by over half."], "structure": {"cell": {"a": 3.039, "c": 16.608}, "sites": [["Pt", "1a", 0, 0, 0], ["Au", "2g", 0, 0, 0.1956], ["Au", "2g", 0, 0, 0.3989], ["Zn", "1d", 0.5, 0.5, 0.5], ["Zn", "2h", 0.5, 0.5, 0.0925], ["Zn", "2h", 0.5, 0.5, 0.2968]], "relaxed_in": "r²SCAN", "starting_structure": "a calculated one from the Alexandria database"}, "values": {"sites": {"Au1": {"isomer_shift_mm_per_s": null, "quadrupole_splitting_mm_per_s": 0.45, "Vzz_1e21_V_per_m2": 4.23, "asymmetry": 0, "Vzz_axis": "along c"}, "Au2": {"isomer_shift_mm_per_s": null, "quadrupole_splitting_mm_per_s": 0.66, "Vzz_1e21_V_per_m2": 6.24, "asymmetry": 0, "Vzz_axis": "along c"}}}, "ground_state": {"method": "r²SCAN", "program": "dft", "energy_above_hull_meV_per_atom": 21, "magnetic_order": "none"}, "notes_on_the_results": {"notes": ["The parameters are for atoms at rest. Velocities are for the γ ray of 77.3 keV. The splitting has the sign of eQVzz, for the ground level's tabulated quadrupole moment Q of +547 mb (Stone, IAEA, INDC(NDS)-0833, 2021). A site's number counts its element's sites in the structure's order.", "At Au1 the isomer shift comes out as +1.97 mm/s.", "At Au2 the isomer shift comes out as +1.97 mm/s.", "By Löwdin's projections in the DFT code, Au1's d orbitals hold 9.79 electrons, and dxy + dx²−y² − (dxz + dyz)/2 − dz² is 0.00, with z along the axis of Vzz; Au2's d orbitals hold 9.79 electrons, and dxy + dx²−y² − (dxz + dyz)/2 − dz² is 0.00, with z along the axis of Vzz. These counts move charge from anions to cations, so they compare only between sites with like neighbours, and to about 0.03 electron. A positive imbalance makes Vzz more positive, but uneven p orbitals, which aren't counted, often outweigh it.", "The isomer shift is against a source in Pt, from the density at the nucleus by a straight line that is fitted to the measured shifts of 12 sites. It misses those by nearly a fifth of their range, so the shift isn't given as a value."]}, "run_times": {"this_property": ["r²SCAN single point with electric field gradients (10 atoms, 2,646 k-points): 71 s on 4 vCPUs (Intel Xeon).", "r²SCAN single point with electric field gradients on a coarser k-mesh as a check (10 atoms, 1,350 k-points): 43 s on 4 vCPUs (Intel Xeon).", "r²SCAN single point (10 atoms, 576 k-points): 31 s on 4 vCPUs (AMD EPYC).", "Together these used 9.7 vCPU-minutes."]}}